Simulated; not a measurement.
{"formula": "Ac4CoCl5", "space_group": "Immm", "property": "band gap", "method": {"name": "HSE06, without phonons or spin–orbit coupling", "program": "dft", "known_error": "In our tests on 44 magnetic insulators of 3d metals, HSE06 missed the measured gap, mostly an edge of absorption, by 0.7 eV on average, and was usually too wide."}, "notes": ["Whether the gap is direct is judged in the zone of the magnetic cell, which is twice as large as the crystal's primitive cell and folds its bands.", "HSE06 can hold up moments and open a false gap in a compound that is really a metal, as many with one d electron or a mixed valence are.", "HSE06 with spin–orbit coupling isn't set up here for magnets.", "Spin–orbit coupling, which is left out, may change this gap.", "The remaining notes are on the crystal's structure and ground state.", "Without a U, r²SCAN+rVV10 can turn an insulating oxide or halide with moments into a metal.", "r²SCAN+rVV10 can give a metal moments that are too large, or that the real one lacks, and can choose the wrong order.", "r²SCAN puts the magnetic metals Cr, Fe and Co too low in energy beside many of their compounds, so this crystal's energy above the hull may be too high."], "structure": {"cell": {"a": 4.212, "b": 8.557, "c": 17.387}, "sites": [["Co", "2a", 0, 0, 0], ["Ac", "4h", 0, 0.2734, 0.5], ["Ac", "4i", 0, 0, 0.1721], ["Cl", "2d", 0.5, 0, 0.5], ["Cl", "8l", 0, 0.2313, 0.3256]], "relaxed_in": "r²SCAN+rVV10", "starting_structure": "a guess, made by putting other elements into a known structure and scaling its cell"}, "values": {"band_gap_eV": 0.12, "gap_type": "indirect", "least_direct_gap_eV": 0.51, "band_gap_with_spin_orbit_eV": null}, "ground_state": {"method": "r²SCAN+rVV10", "program": "dft", "energy_above_hull_meV_per_atom": 84, "band_gap_eV": 0.0, "band_gap_with_spin_orbit_eV": 0.0, "magnetic_order": "antiferromagnetic"}, "notes_on_the_results": {"notes": ["The remaining notes are on the crystal's structure and ground state.", "The crystal's relaxation began in space group C2/m with 10 atoms in the primitive cell, and ended within 0.03 Å of the higher symmetry of space group Immm."]}, "run_times": {"this_property": ["HSE06 single point with band energies, 3 runs (20 atoms, 6 k-points, spin-polarised): from 76 s (bands at 5 k-points) to 1.7 min (bands at 4 k-points) on 32 vCPUs (Intel Xeon), summing to 4.3 min.", "PBEsol+U single point, 6 runs (20 atoms, 4 k-points, spin-polarised): 79 to 92 s each on 4 vCPUs (Intel Xeon), summing to 8.7 min.", "PBEsol+U search for the lowest filling of the orbitals (20 atoms, 4 k-points, spin-polarised, light settings): 2.0 min on 4 vCPUs (Intel Xeon).", "Together these used 3.0 vCPU-hours."]}}